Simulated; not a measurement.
{"formula": "Ba3Fe2O5Te", "space_group": "P4/mmm", "property": "surface energy and band edges", "of": {"face": "(0 0 1)", "termination": "half a plane of Te, with Ba at 2.07 Å beneath it as cut"}, "method": {"name": "r²SCAN on a slab, with HSE06 for the band edges that are marked so", "program": "dft", "known_error": "Magnets with a gap are untested, and on ten faces of other crystals ionisation energies were on average 0.8 eV too low in r²SCAN and 0.4 eV off in HSE06, and up to 1.7 and 1.1 too low."}, "notes": ["The slab was started in the crystal's magnetic order, and no other was tried at the face.", "The moments are sizes, for each element's outermost atoms, however deep those lie. Each is within a sphere whose radius is about 0.4 of its atom's shortest bond, so a change in that bond at the face changes the value by that alone.", "The cut leaves half of one plane on each side, and a face that ends in a whole plane can have very different values.", "The cut breaks 24.4 Ba–Te (3.53 Å) bonds per nm², for the two new faces together.", "The slab's atoms weren't shaken in DFT, so any distortion that orders the orbitals at the face may have been missed. In our tests with a U on six faces whose ions have a choice of orbitals, shaking lowered two surface energies, by 12 and 23%.", "The slab is bare and stoichiometric. A learned potential (PET-OMat) chose its cut and starting positions, from which r²SCAN relaxed it, with its middle held. A reconstruction may have been missed.", "The remaining notes are on the crystal's structure and ground state.", "The ground state's two gaps alone don't show whether spin–orbit coupling has inverted the bands.", "With spin–orbit coupling a gap in r²SCAN is usually too narrow, unless the bands are inverted, so it needn't be nearer the real one than the gap without.", "r²SCAN can choose the wrong magnetic order, or give one to a crystal that really has none."], "caution": "Some of these results are doubtful; see the notes after them.", "structure": {"cell": {"a": 4.048, "c": 12.009}, "sites": [["Ba", "1a", 0, 0, 0], ["Ba", "2g", 0, 0, 0.3276], ["Fe", "2h", 0.5, 0.5, 0.156], ["O", "1c", 0.5, 0.5, 0], ["O", "4i", 0, 0.5, 0.1792], ["Te", "1d", 0.5, 0.5, 0.5]], "relaxed_in": "r²SCAN", "starting_structure": "a calculated one from the Materials Project", "slab": {"atoms": 44, "thickness_A": 24.0, "surface_cell": {"a": 5.72, "b": 5.72, "gamma": 90.0}}}, "values": {"surface_energy_J_per_m2": 0.64, "ionisation_energy_eV": 5.67, "electron_affinity_eV": 5.15, "ionisation_energy_hse06_eV": 5.94, "electron_affinity_hse06_eV": 4.51, "gap_at_face_eV": 0.52, "tensile_surface_stress_averaged_over_directions_N_per_m": 0.0, "outer_atoms_move_out_from_slab_middle_A": {"Te": -0.35}, "moment_within_spheres_of_topmost_atoms_μB": {"Fe": 3.59}, "their_moment_within_spheres_in_the_crystal_μB": {"Fe": 3.58}}, "ground_state": {"method": "r²SCAN", "program": "dft", "energy_above_hull_meV_per_atom": 34, "magnetic_order": "antiferromagnetic"}, "notes_on_the_results": {"notes": ["The values leave out spin–orbit coupling, which takes the crystal's gap from 0.52 to 0.28 eV, and can move both band edges. If it inverts the bands, the real face may have states that cross the gap.", "The remaining notes are on the crystal's structure and ground state.", "Without a U, the gap in r²SCAN of a compound with moments on an open d shell can be several times too narrow."]}, "run_times": {"this_property": ["The learned potential PET-OMat, first guess at the structure, which DFT may not use (22 atoms): 7 s on 4 vCPUs (Intel Xeon).", "The learned potential PET-OMat, screening and relaxations of candidate slabs, 4 runs: from 48 s (at most 96 atoms, 1 face) to 4.1 min (at most 200 atoms, 4 faces) on 16 vCPUs (Intel Xeon), summing to 9.0 min.", "r²SCAN relaxation in a fixed cell, 8 runs (spin-polarised, cell with vacuum): from 26 s (22 atoms, 16 k-points, 6 steps) to 34 min (132 atoms, 15 k-points, 8 steps) on 16 vCPUs (Intel Xeon), summing to 91 min.", "r²SCAN single point, 3 runs (22 atoms, spin-polarised): from 30 s (75 k-points) to 54 s (25 k-points, cell with vacuum) on 4 vCPUs (Intel Xeon), summing to 2.3 min.", "r²SCAN single point, 9 runs (spin-polarised): from 33 s (44 atoms, 25 k-points, cell with vacuum) to 19 min (110 atoms, 35 k-points, cell with vacuum) on 16 vCPUs, summing to 66 min.", "r²SCAN single point with band energies, 3 runs (spin-polarised): from 14 s (22 atoms, 75 k-points, bands at 1 k-point) to 23 min (110 atoms, 35 k-points, bands at 17 k-points, cell with vacuum) on 16 vCPUs (Intel Xeon), summing to 25 min.", "r²SCAN single point with band energies (22 atoms, 16 k-points, bands at 1 k-point, spin-polarised): 19 s on 4 vCPUs (Intel Xeon).", "HSE06 single point with band energies (22 atoms, 16 k-points, bands at 1 k-point, spin-polarised): 36 s on 16 vCPUs (Intel Xeon).", "HSE06 single point (22 atoms, 9 k-points, spin-polarised, cell with vacuum): 1.7 min on 16 vCPUs (Intel Xeon).", "HSE06 single point, 2 runs (6 k-points, spin-polarised, cell with vacuum): 24 min (66 atoms) and 34 min (88 atoms) on 32 vCPUs (Intel Xeon).", "Together these used 83 vCPU-hours.", "These runs were for 3 cuts of its faces together."]}}